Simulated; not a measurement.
{"material": "Ag(001) on CaMoO₄(001) (scheelite structure)", "family": "metal films on oxides and halides", "design": {"metal": "Ag(001)", "substrate": "CaMoO4(001)"}, "interface": "Ag(001) on CaMoO₄(001) (scheelite structure)", "metal_structure": "fcc", "model": "A clean film on a clean face, at 0 K. It is strained to a common cell with at least six of its atoms to a layer, and never to a smaller one or a multiple of that, even where the two lattices match, so it usually meets the face at many different sites. The work of adhesion is the work to part them, or twice the metal's surface energy if that is less. The contact angle follows from it by the Young–Dupré equation.", "method": "r²SCAN+rVV10 with PAW at 450 eV, in the DFT code. The learned potential PET-MAD searched for the face's reconstruction and the film's placing, and DFT relaxed the lowest that it found, with the ceramic's lower half held and the film's outer layers rigid. There is no dipole correction. Each material's crystal and surface energy, and an insulator's band edges, were calculated once beforehand, and aren't among this design's timed runs.", "check_against_measurements": {"summary": "The work of adhesion was compared with published wetting, mostly read at second hand (Harding 1970, Ogino 1973, Li 1992, Gladkikh 2015, and others). Nearly all is of liquid drops, whose works were divided by 0.78, the median ratio of the liquids' measured tensions to the calculated surface energies. On 46 pairs, changes were 0.73 J/m² off, against 0.84 for predicting none, but changes of substrate alone were no better than predicting none, and Fe, Co and Ni on silica came out about 1 J/m² too low. So the least change is supported only for a change of metal. A single contact angle, fitted to all pairs, does better, at 0.60. Pairs that reacted in the laboratory were left out, though some are allowed here, such as Ti on MgO. The angle was not scored, and the height and the barrier are unchecked. Three pairs that were found later, on Y₂O₃ and BaTiO₃, were missed by 0.4 to 0.6 J/m², and leave those figures nearly as they are. Only 16 of the listed crystals were compared, so the rest are unchecked, as are films of Sb, Bi and compounds.", "properties": {"work of adhesion": {"bar": "missed, with an error in a change of 0.73 J/m² where at most 0.45 was allowed, and 73% of signs right where 80% were needed", "least_change_taken_as_resolved": "0.8 J/m²"}}, "failed": {"a work of adhesion's change between two substrates": "an error in a change of 0.68 J/m², against a bar of 0.45 and 0.60 for predicting no change"}}, "warnings": ["A barrier below about 1 eV may be no barrier at all, since r²SCAN's Fermi level stops near its own conduction edge, which lies up to 0.8 eV below HSE06's.", "There is no Hubbard U, and no spin unless the metal is a magnet, so electrons that pass to the oxide's cations are poorly described."], "work_of_adhesion_J_per_m2": 0.5, "work_to_part_J_per_m2": 0.5, "work_to_part_before_sides_relax_J_per_m2": 0.53, "work_to_part_by_PET_MAD_J_per_m2": 0.34, "given_back_as_sides_relax_J_per_m2": {"film": 0.01, "ceramic": 0.02}, "contact_angle_degrees": 128, "metal_surface_energy_J_per_m2": 1.29, "ceramic_surface_energy_mean_of_both_faces_J_per_m2": 0.72, "first_layer_above_highest_ceramic_atom_angstrom": 2.38, "first_layer_to_nearest_ceramic_atom": {"Ag–O": {"least_angstrom": 2.51, "mean_angstrom": 2.84, "film_atoms": 13, "film_atoms_near_the_least": 8, "near_means_within_angstrom": 0.35}, "Ag–Ca": {"least_angstrom": 3.46, "mean_angstrom": 3.98, "film_atoms": 13, "film_atoms_near_the_least": 5, "near_means_within_angstrom": 0.35}, "Ag–Mo": {"least_angstrom": 3.59, "mean_angstrom": 4.03, "film_atoms": 13, "film_atoms_near_the_least": 4, "near_means_within_angstrom": 0.35}}, "in_the_top_angstrom_of_a_cell_of_the_bare_face": "2 O and 1 Mo", "area_angstrom2": 108.2, "film_principal_strains": [0.0013, 0.0013], "angle_as_laid_between_film_shortest_in_plane_bond_and_face_shortest_repeat_degrees": 33.7, "k_mesh": [3, 3, 1], "electron_barrier_with_HSE06_edges_eV": 0.51, "ceramic_HSE06_gap_on_its_mesh_eV": 4.86, "barrier_range_over_the_middle_atoms_eV": 0.13, "barrier_definition": "The bulk's HSE06 conduction edge, lined up on the electrostatic potential at the slab's middle atoms, less the slab's r²SCAN+rVV10 Fermi level. The range is the span of those atoms' line-ups. That span is between single sites of a thin, relaxed slab, and isn't the mean's error. In 173 test designs the innermost atoms alone moved the mean by at most about 0.25 eV.", "bulk_HSE06_and_r2SCAN_edges_seconds_on_16_CPUs": 61, "crystals": ["CaMoO₄ is indexed in I41/a, with a = 5.202 Å, c = 11.306 Å, as DFT relaxed it. It started from the Crystallography Open Database's entry 1570754, which PET-MAD relaxed first."], "structure_relaxed_by_PET_MAD": {"cell_angstrom": [[10.404, 0.0, 0.0], [0.0, 10.404, 0.0], [0.0, 0.0, 30.017]], "elements": ["O", "O", "O", "O", "O", "O", "O", "O", "Ca", "Ca", "Ca", "Ca", "Mo", "Mo", "Mo", "Mo", "O", "O", "O", "O", "O", "O", "O", "O", "O", "O", "O", "O", "O", "O", "O", "O", "Ca", "Ca", "Ca", "Ca", "Mo", "Mo", "Mo", "Mo", "O", "O", "O", "O", "O", "O", "O", "O", "O", "O", "O", "O", "O", "O", "O", "O", "Ca", "Ca", "Ca", "Ca", "Mo", "Mo", "Mo", "Mo", "O", "O", "O", "O", "O", "O", "O", "O", "O", "O", "O", "O", "O", "O", "O", "O", "Ca", "Ca", "Ca", "Ca", "Mo", "Mo", "Mo", "Mo", "O", "O", "O", "O", "O", "O", "O", "O", "Ag", "Ag", "Ag", "Ag", "Ag", "Ag", "Ag", "Ag", "Ag", "Ag", "Ag", "Ag", "Ag", "Ag", "Ag", "Ag", "Ag", "Ag", "Ag", "Ag", "Ag", "Ag", "Ag", "Ag", "Ag", "Ag", "Ag", "Ag", "Ag", "Ag", "Ag", "Ag", "Ag", "Ag", "Ag", "Ag", "Ag", "Ag", "Ag", "Ag", "Ag", "Ag", "Ag", "Ag", "Ag", "Ag", "Ag", "Ag", "Ag", "Ag", "Ag", "Ag"], "positions_angstrom": [[0.867, 3.76, 5.501], [0.867, 8.962, 5.501], [6.069, 3.76, 5.501], [6.069, 8.962, 5.501], [4.338, 1.443, 5.5], [4.338, 6.645, 5.5], [9.54, 1.443, 5.5], [9.54, 6.645, 5.5], [2.602, -0.0, 6.517], [2.602, 5.202, 6.517], [7.804, -0.0, 6.517], [7.804, 5.202, 6.517], [0.002, 2.601, 6.484], [0.002, 7.803, 6.484], [5.204, 2.601, 6.484], [5.204, 7.803, 6.484], [3.912, 3.489, 7.385], [3.912, 8.691, 7.385], [9.114, 3.489, 7.385], [9.114, 8.691, 7.385], [1.293, 1.712, 7.385], [1.293, 6.914, 7.385], [6.495, 1.712, 7.385], [6.495, 6.914, 7.385], [1.252, 4.361, 8.304], [1.252, 9.563, 8.304], [6.454, 4.361, 8.304], [6.454, 9.563, 8.304], [3.952, 0.84, 8.304], [3.952, 6.042, 8.304], [9.154, 0.84, 8.304], [9.154, 6.042, 8.304], [2.602, 2.601, 9.239], [2.602, 7.803, 9.239], [7.804, 2.601, 9.239], [7.804, 7.803, 9.239], [0.001, 10.404, 9.254], [0.001, 5.202, 9.254], [5.203, 10.404, 9.254], [5.203, 5.202, 9.254], [4.408, 3.94, 10.218], [4.408, 9.142, 10.218], [9.61, 3.94, 10.218], [9.61, 9.142, 10.218], [0.794, 1.262, 10.218], [0.794, 6.464, 10.218], [5.996, 1.262, 10.218], [5.996, 6.464, 10.218], [3.401, 1.269, 11.209], [3.408, 6.464, 11.194], [8.596, 1.26, 11.196], [8.601, 6.455, 11.178], [1.804, 3.949, 11.18], [1.806, 9.146, 11.192], [6.995, 3.946, 11.191], [7.0, 9.141, 11.206], [0.004, 2.597, 12.062], [-0.007, 7.806, 12.06], [5.205, 2.602, 12.081], [5.193, 7.805, 12.081], [2.601, 10.405, 12.142], [2.605, 5.201, 12.131], [7.796, 10.408, 12.145], [7.796, 5.207, 12.131], [3.854, 4.361, 13.104], [3.848, 9.574, 13.122], [9.039, 4.345, 13.096], [9.035, 9.564, 13.123], [1.359, 0.839, 13.122], [1.363, 6.059, 13.097], [6.546, 0.837, 13.122], [6.547, 6.054, 13.101], [1.318, 3.478, 14.016], [1.27, 8.654, 14.044], [6.523, 3.471, 14.08], [6.48, 8.647, 14.103], [3.918, 1.77, 14.116], [3.875, 6.945, 14.1], [9.123, 1.749, 14.043], [9.086, 6.93, 14.002], [-0.003, 10.406, 14.866], [-0.004, 5.204, 14.814], [5.192, 10.403, 14.883], [5.201, 5.206, 14.872], [2.609, 2.661, 14.945], [2.541, 7.78, 14.949], [7.849, 2.63, 14.937], [7.798, 7.761, 14.925], [1.739, 1.513, 15.974], [1.662, 6.603, 15.946], [7.043, 1.436, 15.964], [7.002, 6.538, 15.931], [3.409, 3.892, 15.942], [3.331, 8.981, 15.978], [8.725, 3.805, 15.938], [8.669, 8.908, 15.954], [16.603, 9.651, 18.4], [10.232, 10.474, 18.436], [7.82, 12.026, 18.357], [14.277, 11.286, 18.38], [11.816, 12.838, 18.35], [9.43, 14.477, 18.298], [7.01, 16.09, 18.293], [15.839, 13.686, 18.358], [13.446, 15.261, 18.279], [11.047, 16.881, 18.31], [8.652, 8.104, 18.362], [15.022, 17.672, 18.371], [12.639, 8.926, 18.356], [6.649, 7.65, 20.388], [10.652, 8.448, 20.389], [8.226, 10.068, 20.414], [14.624, 9.263, 20.409], [12.241, 10.884, 20.41], [9.81, 12.503, 20.381], [7.437, 14.098, 20.357], [16.241, 11.692, 20.404], [13.818, 13.295, 20.381], [11.428, 14.871, 20.336], [9.04, 16.473, 20.337], [15.433, 15.675, 20.37], [13.029, 17.252, 20.365], [16.636, 9.674, 22.479], [10.233, 10.475, 22.479], [7.832, 12.075, 22.479], [14.235, 11.275, 22.479], [11.834, 12.876, 22.479], [9.433, 14.476, 22.479], [7.032, 16.077, 22.479], [15.835, 13.676, 22.479], [13.434, 15.277, 22.479], [11.034, 16.877, 22.479], [8.633, 8.074, 22.479], [15.035, 17.678, 22.479], [12.634, 8.874, 22.479], [6.632, 7.674, 24.517], [10.633, 8.474, 24.517], [8.232, 10.074, 24.517], [14.635, 9.274, 24.517], [12.234, 10.875, 24.517], [9.833, 12.476, 24.517], [7.432, 14.076, 24.517], [16.235, 11.675, 24.517], [13.835, 13.276, 24.517], [11.434, 14.876, 24.517], [9.033, 16.477, 24.517], [15.435, 15.677, 24.517], [13.034, 17.277, 24.517]]}, "structure_relaxed_by_DFT": {"cell_angstrom": [[10.404, 0.0, 0.0], [0.0, 10.404, 0.0], [0.0, 0.0, 30.017]], "elements": ["O", "O", "O", "O", "O", "O", "O", "O", "Ca", "Ca", "Ca", "Ca", "Mo", "Mo", "Mo", "Mo", "O", "O", "O", "O", "O", "O", "O", "O", "O", "O", "O", "O", "O", "O", "O", "O", "Ca", "Ca", "Ca", "Ca", "Mo", "Mo", "Mo", "Mo", "O", "O", "O", "O", "O", "O", "O", "O", "O", "O", "O", "O", "O", "O", "O", "O", "Ca", "Ca", "Ca", "Ca", "Mo", "Mo", "Mo", "Mo", "O", "O", "O", "O", "O", "O", "O", "O", "O", "O", "O", "O", "O", "O", "O", "O", "Ca", "Ca", "Ca", "Ca", "Mo", "Mo", "Mo", "Mo", "O", "O", "O", "O", "O", "O", "O", "O", "Ag", "Ag", "Ag", "Ag", "Ag", "Ag", "Ag", "Ag", "Ag", "Ag", "Ag", "Ag", "Ag", "Ag", "Ag", "Ag", "Ag", "Ag", "Ag", "Ag", "Ag", "Ag", "Ag", "Ag", "Ag", "Ag", "Ag", "Ag", "Ag", "Ag", "Ag", "Ag", "Ag", "Ag", "Ag", "Ag", "Ag", "Ag", "Ag", "Ag", "Ag", "Ag", "Ag", "Ag", "Ag", "Ag", "Ag", "Ag", "Ag", "Ag", "Ag", "Ag"], "positions_angstrom": [[0.867, 3.76, 5.501], [0.867, 8.962, 5.501], [6.069, 3.76, 5.501], [6.069, 8.962, 5.501], [4.338, 1.443, 5.5], [4.338, 6.645, 5.5], [9.54, 1.443, 5.5], [9.54, 6.645, 5.5], [2.602, -0.0, 6.517], [2.602, 5.202, 6.517], [7.804, -0.0, 6.517], [7.804, 5.202, 6.517], [0.002, 2.601, 6.484], [0.002, 7.803, 6.484], [5.204, 2.601, 6.484], [5.204, 7.803, 6.484], [3.912, 3.489, 7.385], [3.912, 8.691, 7.385], [9.114, 3.489, 7.385], [9.114, 8.691, 7.385], [1.293, 1.712, 7.385], [1.293, 6.914, 7.385], [6.495, 1.712, 7.385], [6.495, 6.914, 7.385], [1.252, 4.361, 8.304], [1.252, 9.563, 8.304], [6.454, 4.361, 8.304], [6.454, 9.563, 8.304], [3.952, 0.84, 8.304], [3.952, 6.042, 8.304], [9.154, 0.84, 8.304], [9.154, 6.042, 8.304], [2.602, 2.601, 9.239], [2.602, 7.803, 9.239], [7.804, 2.601, 9.239], [7.804, 7.803, 9.239], [0.001, 10.404, 9.254], [0.001, 5.202, 9.254], [5.203, 10.404, 9.254], [5.203, 5.202, 9.254], [4.408, 3.94, 10.218], [4.408, 9.142, 10.218], [9.61, 3.94, 10.218], [9.61, 9.142, 10.218], [0.794, 1.262, 10.218], [0.794, 6.464, 10.218], [5.996, 1.262, 10.218], [5.996, 6.464, 10.218], [3.404, 1.244, 11.153], [3.406, 6.441, 11.138], [8.602, 1.24, 11.144], [8.606, 6.436, 11.126], [1.797, 3.965, 11.127], [1.801, 9.162, 11.144], [6.995, 3.963, 11.134], [6.998, 9.159, 11.152], [0.006, 2.597, 12.089], [-0.008, 7.806, 12.088], [5.208, 2.599, 12.102], [5.191, 7.805, 12.103], [2.601, 10.403, 12.127], [2.6, 5.2, 12.113], [7.8, 10.405, 12.126], [7.799, 5.204, 12.112], [3.847, 4.336, 13.061], [3.843, 9.554, 13.088], [9.038, 4.324, 13.058], [9.036, 9.544, 13.086], [1.364, 0.859, 13.086], [1.359, 6.076, 13.059], [6.558, 0.854, 13.086], [6.552, 6.07, 13.057], [1.315, 3.509, 13.919], [1.274, 8.688, 13.953], [6.515, 3.501, 13.953], [6.475, 8.679, 13.984], [3.926, 1.729, 13.993], [3.882, 6.907, 13.966], [9.127, 1.714, 13.951], [9.086, 6.894, 13.91], [0.003, 10.405, 14.879], [-0.005, 5.2, 14.835], [5.199, 10.403, 14.897], [5.201, 5.204, 14.865], [2.619, 2.652, 14.824], [2.552, 7.766, 14.829], [7.839, 2.632, 14.816], [7.785, 7.757, 14.812], [1.762, 1.532, 15.875], [1.687, 6.606, 15.839], [7.018, 1.486, 15.866], [6.968, 6.568, 15.826], [3.437, 3.842, 15.837], [3.364, 8.913, 15.886], [8.697, 3.792, 15.833], [8.642, 8.879, 15.862], [16.611, 9.655, 18.308], [10.24, 10.479, 18.33], [7.834, 12.028, 18.286], [14.275, 11.289, 18.303], [11.807, 12.855, 18.258], [9.438, 14.485, 18.218], [7.01, 16.087, 18.214], [15.856, 13.676, 18.261], [13.46, 15.265, 18.209], [11.049, 16.877, 18.221], [8.672, 8.099, 18.278], [15.027, 17.68, 18.264], [12.628, 8.924, 18.274], [6.654, 7.661, 20.276], [10.659, 8.456, 20.284], [8.232, 10.068, 20.309], [14.63, 9.26, 20.299], [12.246, 10.886, 20.302], [9.816, 12.496, 20.276], [7.439, 14.094, 20.255], [16.243, 11.689, 20.3], [13.823, 13.288, 20.272], [11.438, 14.875, 20.237], [9.041, 16.474, 20.239], [15.439, 15.678, 20.259], [13.04, 17.261, 20.258], [16.64, 9.674, 22.336], [10.237, 10.474, 22.336], [7.836, 12.075, 22.336], [14.239, 11.274, 22.336], [11.838, 12.875, 22.336], [9.437, 14.476, 22.336], [7.036, 16.076, 22.336], [15.84, 13.676, 22.336], [13.439, 15.276, 22.336], [11.038, 16.877, 22.336], [8.637, 8.073, 22.336], [15.039, 17.677, 22.336], [12.638, 8.874, 22.336], [6.636, 7.673, 24.374], [10.638, 8.473, 24.374], [8.237, 10.074, 24.374], [14.639, 9.274, 24.374], [12.238, 10.874, 24.374], [9.837, 12.475, 24.374], [7.436, 14.076, 24.374], [16.24, 11.675, 24.374], [13.839, 13.275, 24.374], [11.438, 14.876, 24.374], [9.037, 16.476, 24.374], [15.439, 15.676, 24.374], [13.038, 17.277, 24.374]]}, "run_times": ["search of a film's placings with PET-MAD (148 atoms): 120 s on 16 vCPUs (Intel Xeon).", "r²SCAN+rVV10 relaxation of a slab, 5 runs (52 to 148 atoms): 58 to 610 s each on 16 vCPUs (AMD EPYC, Intel Xeon).", "r²SCAN+rVV10 levels of a slab (148 atoms): 613 s on 16 vCPUs (Intel Xeon)."]}